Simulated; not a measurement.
{"formula": "Sr2InGa", "space_group": "P4/mmm", "property": "optical response and colour of a metal", "method": {"name": "r²SCAN", "program": "dft", "known_error": "In our tests on 21 metals, its reflectance near 633 nm missed the measured one by 4 percentage points in the median, but by 19 to 28 in copper, TiN and AuAl₂, and in an earlier test by 38 in VN."}, "notes": ["The spectrum is that of independent particles, without local fields or spin–orbit coupling. The free electrons' damping isn't calculated, but taken as 0.1 eV. The transitions between bands are smeared by 0.1 eV, and their lifetimes, which would smooth peaks and dips, are left out.", "A reflectance is a flat surface's at normal incidence, and the colour is that of its mirror reflection in daylight. They and ε are means over polarisations. The film is free-standing and has that mean ε, and the sunlight is AM1.5G. The sphere is far smaller than the wavelength, and a value for a range is a mean over photon energy. The dip is the lowest clear local minimum from 390 to 750 nm, and its place is only rough.", "These are the figures of the magnetic order that is given, and can change much with that order. The plasma energy and colour can be far off if the moments are false.", "The lowest plasmon is taken as the first energy at which ε₁ rises through zero with an ε₂ under 2, or under 5 if that zero is sharp. The strongest peak of energy loss can lie far higher. Over 8 eV ε₁ often grazes zero, so the plasmon can be many eV wide, and another zero could have counted. Its energy hasn't been tested against measurement."], "caution": "The crystal's structure or ground state is in some doubt; see the notes after the results.", "structure": {"cell": {"a": 5.64, "c": 3.992}, "sites": [["Sr", "2e", 0, 0.5, 0.5], ["In", "1a", 0, 0, 0], ["Ga", "1c", 0.5, 0.5, 0]], "relaxed_in": "r²SCAN", "starting_structure": "a calculated one from the Alexandria database"}, "values": {"unscreened_plasma_energy_of_free_electrons_eV": 1.9, "polarisation_of_plasmon_and_onset": "none, as they are those of the mean ε", "lowest_plasmon_eV": 10.25, "interband_onset_eV": null, "reflectance_percent": {"450 nm": 63, "550 nm": 51, "633 nm": 62, "650 nm": 63}, "permittivity_at_633_nm": {"ε1": -7.5, "ε2": 11}, "dip_in_reflectance": {"wavelength_nm": 560, "reflectance_percent": 51}, "interband_ε2": {"0.5 eV": 215, "0.75 eV": 72, "1 eV": 25, "1.25 eV": 17, "1.5 eV": 17, "2 eV": 10, "3 eV": 5.1, "5 eV": 4.7}, "plasmonic_quality_−ε1/ε2_at_633_nm": 0.69, "colour_CIELAB": {"L*": 79, "a*": 6, "b*": -7, "C*": 9}, "sunlight_absorbed_by_an_opaque_piece_percent": 33, "daylight_through_a_10_nm_film_percent": 35, "width_of_hyperbolic_range_eV": 0.0, "absorption_of_a_small_sphere_in_water_um2_per_um3": {"400 to 700 nm": 27, "700 to 1350 nm": 6.2}, "mean_interband_ε2_from_800_to_2500_nm": 58}, "ground_state": {"method": "r²SCAN", "program": "dft", "energy_above_hull_meV_per_atom": 78, "magnetic_order": "antiferromagnetic"}, "notes_on_the_results": {"notes": ["The mean ε₁ first rises through zero at 0.12 eV, but with an ε₂ of 157 that is too damped to count as a plasmon. The lowest zero that is sharp, or has little loss, is the plasmon at 10.25 eV.", "Up to 8 eV, the mean ε₂ of the transitions between bands has local peaks of 218 at 0.5 eV and 5.3 at 5.2 eV. It is already over 1 at 0.3 eV, the lowest energy that is looked at, so no onset is given. A clear window, in which it stays under 1 just above the plasmon, is looked for only where the plasmon lies under 5 eV.", "Between 0.5 and 5 eV, a small sphere of it in water absorbs with its most prominent peak at 3.67 eV, where its cross-section for each volume is 106 μm² per μm³ and ε is −2.8 + 3.5i. The sphere's plasmon needs ε₁ near −3.5 and a small ε₂.", "The remaining notes are on the crystal's structure and ground state.", "Only some starts reach its moments, and DFT often gives such a metal moments that the real one lacks, so this one's may not be real."]}, "run_times": {"this_property": ["r²SCAN single point with independent-particle optics (8 atoms, 864 k-points, 136 bands, k·p interpolation between the k-points, spin-polarised): 2.6 min on 16 vCPUs (Intel Xeon)."]}}